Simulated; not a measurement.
{"formula": "HgBeTe2", "space_group": "P-4m2", "property": "Raman spectrum", "method": {"name": "harmonic modes at Γ, from force constants by displacements in r²SCAN+rVV10, and Born charges and Raman tensors by perturbation theory in r²SCAN, with Placzek's formula for a powder's areas at 532 nm and 300 K, off resonance", "program": "The DFT code, with our own scripts for the modes, their symmetries and their areas", "known_error": "In our tests on 40 insulators, half of 110 measured Raman lines were met within 1.4%, and nine in ten within 7%; the line of largest area was the one that is measured strongest in 8 of 10 crystals (whose spectra we took from memory), and no efficiency was set against a measured one."}, "notes": ["Strongest means of largest area. Widths aren't calculated, and a narrow line may stand taller.", "Only a few kinds of bond are examined in naming a mode's motion, so it may also stretch others.", "Stability away from Γ wasn't calculated.", "The values leave out spin–orbit coupling.", "The remaining notes are on the crystal's structure and ground state.", "Without spin–orbit coupling, a narrow gap in r²SCAN+rVV10 of a compound of Sb, Te, Hg or Tl can be too wide as well as too narrow.", "With spin–orbit coupling a gap in r²SCAN+rVV10 is usually too narrow, so it needn't be nearer the real one than the gap without."], "caution": "Some of these results are doubtful; see the notes after them.", "structure": {"cell": {"a": 4.238, "c": 6.248}, "sites": [["Hg", "1a", 0, 0, 0], ["Be", "1c", 0.5, 0.5, 0.5], ["Te", "2g", 0, 0.5, 0.2919]], "relaxed_in": "r²SCAN+rVV10", "starting_structure": "a calculated one from the Open Quantum Materials Database"}, "values": {"lines_allowed_by_symmetry": 6, "strongest_line_cm-1": 145, "strongest_line_percent_of_area": 80, "strongest_line_efficiency_1e-9_per_cm_per_sr": 6700, "total_efficiency_1e-9_per_cm_per_sr": 8400, "lines": [{"frequency_cm-1": 40, "symmetry": "E", "area_percent_of_strongest": null, "kinetic_energy_and_motion": "Te 59%, Hg 37%"}, {"frequency_cm-1": 126, "symmetry": "B2", "area_percent_of_strongest": 2, "kinetic_energy_and_motion": "Hg 57%, Te 43%"}, {"frequency_cm-1": 132, "symmetry": "E", "area_percent_of_strongest": 16, "kinetic_energy_and_motion": "Te 80%, Hg 20%"}, {"frequency_cm-1": 145, "symmetry": "A1", "area_percent_of_strongest": 100, "kinetic_energy_and_motion": "Te 100%"}, {"frequency_cm-1": 383, "symmetry": "E", "area_percent_of_strongest": 6, "kinetic_energy_and_motion": "Be 94%; stretches Be–Te"}, {"frequency_cm-1": 441, "symmetry": "B2", "area_percent_of_strongest": 2, "kinetic_energy_and_motion": "Be 98%; stretches Be–Te"}], "optical_modes_by_where_symmetry_allows_them": {"Raman": "A1", "Raman and infrared": "2B2 + 3E"}, "mean_electronic_permittivity": 9.57}, "ground_state": {"method": "r²SCAN+rVV10", "program": "dft", "energy_above_hull_meV_per_atom": 52, "magnetic_order": "none"}, "notes_on_the_results": {"notes": ["Its lines under 50 cm⁻¹ aren't counted among the strongest, in the shares or in the efficiencies. They lie close to the laser's own line, and their areas go nearly as the inverse square of an unsure frequency. As calculated, and in percent of the strongest line above 50 cm⁻¹, the area is 483 at 40 cm⁻¹.", "In the vibration at 145 cm⁻¹, with the largest move of an atom taken as 0.1 Å, the first-order changes of length include +0.05 Å for Be–Te (2.49 Å long) and −0.07 Å for Hg–Te (2.80 Å long).", "With a least direct gap of only 1.11 eV in r²SCAN+rVV10, the Raman strengths are rough, and in our test a gap of 1.2 eV gave ZnO the wrong strongest line. They grow fast as a gap narrows, so any error in the gap shows in them, and a laser of 2.33 eV that is near the real gap, or above it, gives other strengths, by resonance.", "Polar modes are given at their transverse frequencies, with only the Raman area that is scattered within about 15 cm⁻¹ of those. Their longitudinal and oblique waves scatter at other frequencies, up to 452 cm⁻¹, and are left out of the lines, the total and the shares."]}, "run_times": {"this_property": ["r²SCAN+rVV10 finite-difference Γ-point phonons with their ground state (4 atoms, 192 k-points): 17 s on 16 vCPUs (AMD EPYC).", "r²SCAN DFPT permittivity and Born charges with their ground state (4 atoms, 192 k-points, 1,296-point k-mesh for the density and further k-points of its own for the field's response): 2.2 min on 4 vCPUs (Intel Xeon).", "r²SCAN DFPT Raman tensors and χ⁽²⁾ with their ground state (4 atoms, 144 k-points, 1,352-point k-mesh for the density and further k-points of its own for the field's response): 2.6 min on 16 vCPUs (Intel Xeon).", "Together these used 55 vCPU-minutes."]}}